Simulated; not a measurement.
{"formula": "Ta3Ni2Pt3", "space_group": "Immm", "property": "Bader charges", "method": {"name": "r²SCAN, with Bader's analysis of the density", "program": "our DFT code", "known_error": "In our tests on over 100 crystals, our DFT code's and VASP's mean charges of an element differed by 0.01 e in the median, and by about 0.3 e at most, in perchlorates, where our DFT code's match a calculation with all the electrons."}, "notes": ["Sites are numbered by element in the order of the structure's list, and are given only where an element's atoms differ by 0.05 e or more.", "A Bader charge is not an oxidation state: in a salt it's usually smaller, and in an alloy it also counts how the atoms share the space.", "Our own script averages the atoms' charges, and gives any maximum of the density on a bond between two like atoms of a non-metal or metalloid to those atoms.", "Electrons between the atoms, as in an electride, count as an atom's unless the density has a maximum there.", "The values leave out spin–orbit coupling."], "values": {"mean_charges_e": {"Ta": 1.33, "Ni": -0.26, "Pt": -1.15}, "charges_of_unlike_sites_e": {"Ta1": 1.19, "Ta2": 1.4}, "mean_basin_volumes_Å3": {"Ta": 13.1, "Ni": 11.7, "Pt": 18.5}}, "structure": {"cell": {"a": 3.931, "b": 3.964, "c": 15.177}, "sites": [["Ta", "2a", 0, 0, 0], ["Ta", "4j", 0.5, 0, 0.1391], ["Ni", "4i", 0, 0, 0.2505], ["Pt", "2c", 0.5, 0.5, 0], ["Pt", "4j", 0.5, 0, 0.3692]], "relaxed_in": "r²SCAN", "starting_structure": "a calculated one from the Alexandria database"}, "ground_state": {"method": "r²SCAN", "program": "our DFT code", "energy_above_hull_meV_per_atom": 85, "magnetic_order": "none"}, "run_times": {"this_property": ["Our DFT code, r²SCAN single point with Bader charges (8 atoms, 800 k-points): 38 s on 4 vCPUs (AMD EPYC)."]}}